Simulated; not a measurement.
{"formula": "YRuPtSi2", "space_group": "I-4m2", "property": "relaxed structure and formation energy", "method": {"name": "r²SCAN", "program": "dft", "known_error": "On alloys and other crystals with few anions or none in our tests, it missed measured formation enthalpies by 0.05 eV per atom and volumes by 1.5% on average. Its competing phases and elements may have used one too. Put on one zero, their energies agreed within 0.13 meV per atom in nine of ten, but about one magnetic run in fifty ended in another state."}, "notes": ["A learned potential took the relaxation's first steps, and DFT finished it. No distortion of lower symmetry was looked for, except any that an order of spins or orbitals brings, so the crystal may be unstable against one.", "The values with spin–orbit coupling rest on a further run, with no atom moved. All the others leave it out.", "The hull is built from a list of measured and predicted phases of these elements, in the same method. Most of those were relaxed by a learned potential and then loosely by DFT, which in a few left the potential's cell as it was.", "In our tests the cohesive energies of 22 transition metals missed by 0.4 eV per atom on average, and a compound carries its elements' errors in proportion.", "The states at the Fermi level are averaged over about 0.1 eV.", "The formation energy is relative to hcp Y (ferromagnetic in r²SCAN, unlike the real metal; the moments lower that metal by about 40 meV per Y atom), hcp Ru, fcc Pt and diamond Si.", "Our list of phases has no other structure of this formula, so none was compared."], "structure": {"cell": {"a": 4.066, "c": 9.998}, "sites": [["Y", "2a", 0, 0, 0], ["Ru", "2c", 0, 0.5, 0.25], ["Pt", "2d", 0, 0.5, 0.75], ["Si", "4e", 0, 0, 0.3787]], "relaxed_in": "r²SCAN", "before_relaxation": {"source": "a guess, made by putting other elements into another crystal's structure, and relaxing or resizing it with learned potentials", "space_group": "I-4m2", "cell": {"a": 4.071, "c": 9.958}, "sites": [["Y", "2a", 0, 0, 0], ["Ru", "2c", 0, 0.5, 0.25], ["Pt", "2d", 0, 0.5, 0.75], ["Si", "4e", 0, 0, 0.3792]]}}, "values": {"formation_energy_eV_per_atom": -1.095, "energy_above_hull_meV_per_atom": 1, "cohesive_energy_eV_per_atom": 6.18, "band_gap_eV": 0.0, "states_at_fermi_level_per_eV_per_atom": 0.39, "unenhanced_sommerfeld_coefficient_mJ_per_K2_per_mol_of_atoms": 0.93, "density_g_per_cm3": 8.87, "volume_Å3_per_atom": 16.53, "magnetic_order": "none", "formation_energy_with_spin_orbit_eV_per_atom": -1.089, "band_gap_with_spin_orbit_eV": 0.0, "states_at_fermi_level_with_spin_orbit_per_eV_per_atom": 0.39, "dimensions_of_bonding": 3, "is_polar": false, "nearest_neighbours_Å": {"Pt–Si": 2.41, "Ru–Si": 2.41, "Y–Si": 3.12}, "neighbours": {"Y": "8 Si at 3.12 Å, 4 Ru at 3.22 Å and 4 Pt at 3.22 Å", "Ru": "4 Si at 2.41 Å, 4 Pt at 2.88 Å and 4 Y at 3.22 Å", "Pt": "4 Si at 2.41 Å, 4 Ru at 2.88 Å and 4 Y at 3.22 Å", "Si": "2 Ru at 2.41 Å, 2 Pt at 2.41 Å, 1 Si at 2.43 Å and 4 Y at 3.12 Å"}, "lowest_mixture_of_other_formulas": [{"formula": "Y2RuPt3Si4", "space_group": "P-4m2", "share_of_atoms": 0.5, "formation_energy_eV_per_atom": -1.158, "structure_is_from": "Alexandria"}, {"formula": "Y2Ru3PtSi4", "space_group": "P-4m2", "share_of_atoms": 0.5, "formation_energy_eV_per_atom": -1.034, "structure_is_by_analogy": true}], "energy_above_that_mixture_meV_per_atom": 1}, "notes_on_the_results": {"notes": ["The relaxed crystal is itself among the listed phases, one built by analogy with a form of YRuIrSi₂.", "No lower state came from starting with parallel or opposed spins."]}, "run_times": {"relaxation_and_ground_state": ["The learned potential PET-MAD, first guess at the structure, which DFT may not use (5 atoms): 6 s on 4 vCPUs (Intel Xeon).", "r²SCAN single point, 10 runs: from 7 s (5 atoms, 400 k-points, light settings) to 19 s (10 atoms, 196 k-points, spin-polarised, light settings) on 4 vCPUs (AMD EPYC), summing to 2.0 min.", "r²SCAN single point (10 atoms, 288 k-points, spin-polarised, light settings): 8 s on 16 vCPUs (AMD EPYC).", "r²SCAN relaxation (5 atoms, 512 k-points, 6 steps): 15 s on 4 vCPUs (AMD EPYC).", "r²SCAN single point with band energies (5 atoms, 512 k-points, bands at 284 k-points): 21 s on 4 vCPUs (AMD EPYC).", "r²SCAN single point with density of states (5 atoms, 243 k-points, 1,944-point k-mesh for the density of states): 11 s on 4 vCPUs (AMD EPYC).", "r²SCAN+SOC single point with density of states (5 atoms, 243 k-points, 1,944-point k-mesh for the density of states): 16 s on 16 vCPUs (AMD EPYC).", "Together these used 18 vCPU-minutes."]}}